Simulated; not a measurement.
{"formula": "C20H14N2O8", "space_group": "P-1", "property": "point defect", "of": {"defect": "S on O's site", "site": ["O", "2i", 0.005, 0.8409, 0.1117]}, "method": {"name": "HSE06 supercell at one k-point, with the atoms held where r²SCAN+rVV10 left them after a search in PBEsol, and corrected for its size", "program": "VASP 6.6.1, with our DFT code for the band gap and the permittivities, and pydefect 0.10.1 for the correction"}, "notes": ["Charges from +2 to −2 were calculated, in a supercell of 132 atoms whose images lie 10.9 Å apart. There, at one mean-value k-point, away from Γ, VASP relaxed 16 defect structures with PBEsol, and then, with r²SCAN+rVV10, the best at each charge that the defect held. A relaxation stops, often at its first step in the second functional, once it is predicted to gain under 4 meV more in the first or 8 meV in the second, and that gain is counted. One that runs out of steps may have up to 50 meV left. The size correction (after Kumagai and Oba) uses a static permittivity of 3.3 to 8.5 by axis. Of three sites it is on the one that is lowest at a charge of 0, by 0.26 and 0.28 eV in PBEsol. Its other charges were started only there, and on another site its levels may differ. Of the four sites that O has, only three were calculated.", "An electron that might trap itself beside it wasn't sought."], "caution": "Some of these results are doubtful; see the notes after them.", "structure": {"cell": {"a": 3.629, "b": 10.012, "c": 12.196, "alpha": 67.95, "beta": 83.53, "gamma": 84.18}, "sites": [["C", "2i", 0.034, 0.2123, 0.2861], ["C", "2i", 0.0462, 0.659, 0.321], ["C", "2i", 0.0966, 0.9774, 0.4589], ["C", "2i", 0.1134, 0.7295, 0.1888], ["C", "2i", 0.1142, 0.29, 0.1677], ["C", "2i", 0.1684, 0.0673, 0.3347], ["C", "2i", 0.2879, 0.5373, 0.3171], ["C", "2i", 0.3677, 0.6018, 0.1907], ["C", "2i", 0.3788, 0.0071, 0.2588], ["C", "2i", 0.4502, 0.0898, 0.1403], ["H", "2i", 0.015, 0.4016, 0.1253], ["H", "2i", 0.1345, 0.7344, 0.6615], ["H", "2i", 0.2092, 0.8664, 0.4832], ["H", "2i", 0.2754, 0.3869, 0.4774], ["H", "2i", 0.3796, 0.2961, 0.0092], ["H", "2i", 0.3846, 0.9501, 0.9219], ["H", "2i", 0.4926, 0.8962, 0.2929], ["O", "2i", 0.005, 0.8409, 0.1117], ["O", "2i", 0.1418, 0.3043, 0.6015], ["O", "2i", 0.4095, 0.4147, 0.3936], ["O", "2i", 0.4344, 0.4323, 0.8861], ["N", "2i", 0.3186, 0.2281, 0.0985]], "relaxed_in": "r²SCAN+rVV10", "starting_structure": "a measured one from the Crystallography Open Database"}, "values": {"stable_charges": null, "transition_levels": null}, "ground_state": {"method": "r²SCAN+rVV10", "program": "our DFT code", "energy_above_hull_meV_per_atom": 295, "magnetic_order": "none"}, "notes_on_the_results": {"notes": ["VASP then ran HSE06 on two of the defect's structures and on the perfect cell, with the atoms held. Those are the states that were stable in r²SCAN or might become so, and the hybrid hasn't tested any other charge. The valence-band top is the perfect cell's highest level, moved by r²SCAN's step from its k-point to the true top, and the gap of 2.3 eV is HSE06's by our DFT code.", "Its levels in HSE06 aren't settled, since the study in r²SCAN, with self-interaction taken out, traps a hole on it, and the hybrid binds it less than that study does, and by under 0.6 eV if at all, on a structure from that study.", "Counting from the valence-band top, the study from r²SCAN+rVV10's energies, in the same gap, has (+1/0) at 0.70 eV. That study's energy at a charge of +1 isn't plain r²SCAN's, whose self-interaction tends to spread a carrier. The trapped hole's energy is taken from its orbital, as calculated in the same structure without that carrier. Not all of that study's levels are settled.", "These further numbers aren't settled. By HSE06's own states, at +1 and 0, (+1/0) lies 0.24 eV above the valence-band top.", "The remaining notes are on the crystal's structure and ground state.", "Its volume ends 6% smaller than in the measured structure from which it began. The calculation leaves out thermal and zero-point expansion.", "In our tests on crystals of molecules, so narrow a gap in r²SCAN+rVV10 was typically 25 to 40% narrower than HSE06's, which may itself be too narrow."], "on_the_method": {"known_error": "This sort of defect wasn't checked systematically, but donors' levels deeper than 0.1 eV were 0.3 eV from measured ones on average, and anion vacancies' 0.5 eV."}}, "run_times": {"this_property": ["Our DFT code, r²SCAN single point, 2 runs (44 atoms): 5 s (32 k-points) and 15 s (108 k-points) on 16 vCPUs (AMD EPYC).", "Our DFT code, r²SCAN single point with band energies, 3 runs (44 atoms): from 5 s (48 k-points, bands at 4 k-points) to 20 s (32 k-points, bands at 106 k-points) on 16 vCPUs (AMD EPYC), summing to 37 s.", "Our DFT code, HSE06 single point with band energies (44 atoms, 48 k-points, bands at 2 k-points): 3.6 min on 32 vCPUs (Intel Xeon).", "Our DFT code, r²SCAN DFPT Γ-point phonons, permittivity and Born charges with their ground state (44 atoms, 60 k-points, further k-points of its own for the field's response): 96 s on 16 vCPUs (AMD EPYC).", "pydefect, finite-size charge corrections, 28 runs: 2 to 10 s each on 4 vCPUs, summing to 2.4 min.", "Its runs, timed or not, include those on the perfect crystal, and the semilocal search for the defect's structures."]}}